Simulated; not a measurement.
{"formula": "CsKYb2P2", "space_group": "P4mm", "property": "lattice thermal conductivity", "of": {"temperature_K": 300}, "method": {"name": "the phonons' Boltzmann equation with three-phonon, four-phonon and isotope scattering but none by electrons, and wave-like tunnelling between branches, on forces from r²SCAN+rVV10", "program": "The DFT code, phono3py 4.13 and FourPhonon 1.3, with our own scripts for the force constants", "known_error": "In our test of r²SCAN near 300 K on 44 crystals that are bonded in three dimensions, it lay typically 13% above single crystals' measured values and 50% above polycrystals', and one in ten was off by a factor of 2. None of those was a metal or a magnet, or held hydrogen."}, "notes": ["Cs and K are ordered here on sites with like surroundings, over which a real sample may mix them at random. The conductivity is the ordered model's. Scattering by disorder is left out, so the disordered alloy's may be several times lower, above all where it mixes unlike masses.", "The conductivity is a mean over directions, for the perfect lattice as it is at 0 K, whether or not that survives to this temperature.", "The force constants were fitted to the forces in 156 randomly displaced supercells, without the long-range forces of Born charges, for which the crystal's gap in r²SCAN+rVV10 is too narrow.", "The strongest bonds set the cubic forces' share, which says little of a loosely held atom.", "The carriers' medians are weighted by the heat that each mode carries, and that of the free path needn't be the product of the other two. These medians follow whichever modes still carry the heat, so more scattering can raise them.", "The carriers' speed along a direction is only its part that way, and the figures that name no direction are of the mean.", "Branches are counted from the lowest at each wavevector.", "The phonons' mesh has 2,025 wavevectors, and a listed mode's share of the heat is that of all its equivalent wavevectors together. The modes nearest Γ also stand for the longer waves that the mesh misses, so their shares, and those of the lowest frequencies, depend on the mesh. The four-phonon rates are sampled at random, so the lifetime and share of a mode that is scattered mostly that way can be far off.", "Tunnelling between branches is in the conductivity, and is left out of the shares of the heat and of the medians.", "As calculated, the crystal has no gap, or one of under 0.1 eV. Heat that electrons carry, which is most of a good metal's, is left out, and so is their scattering of phonons.", "The heat capacity and the diffusivity too are the vibrations' alone.", "Wavevectors q are in the reciprocal axes of the conventional cell.", "The values leave out spin–orbit coupling.", "The remaining notes are on the crystal's structure and ground state.", "r²SCAN binds trivalent Yb too weakly, by about 0.6 eV for each Yb atom beyond its usual error, and divalent YbCl₂ by 0.4, in our tests against measurement.", "r²SCAN puts ytterbium's filled 4f states too high, so the real gap may be much wider than r²SCAN's."], "caution": "Some of these results are doubtful; see the notes after them.", "values": {"conductivity_W_per_m_K": 0.94, "conductivity_by_axis_W_per_m_K": {"a": 1.2, "b": 1.2, "c": 0.5}, "isotopically_pure_conductivity_W_per_m_K": 0.94, "conductivity_in_100_nm_grains_W_per_m_K": 0.75, "conductivity_by_axis_within_one_100_nm_grain_W_per_m_K": {"a": 0.93, "b": 0.93, "c": 0.39}, "frequency_below_which_heat_is_carried_in_100_nm_grains_cm-1": {"50%": 35, "90%": 90}, "percent_of_heat_by_the_lowest_three_branches_in_100_nm_grains": 64, "lattice_thermal_diffusivity_mm2_per_s": 0.75, "isochoric_heat_capacity_MJ_per_m3_K": 1.25, "heat_carriers": {"median_free_path_nm": 11, "median_speed_km_per_s": 1.5, "median_lifetime_ps": 7.2, "percent_of_heat_capacity_that_carries_half_the_heat": 1.5}, "heat_carriers_along_the_best_direction": {"median_speed_km_per_s": 1.1, "median_lifetime_ps": 7.0, "percent_of_heat_capacity_that_carries_half_the_heat": 1.0}, "heat_carriers_along_the_worst_direction": {"median_speed_km_per_s": 0.99, "median_lifetime_ps": 10, "percent_of_heat_capacity_that_carries_half_the_heat": 0.29}, "frequency_below_which_heat_is_carried_cm-1": {"50%": 28, "90%": 83}, "percent_of_heat_by_frequency_cm-1": {"0 to 20": 35, "20 to 40": 30, "40 to 60": 16, "60 to 80": 8, "80 to 100": 5, "100 to 120": 1, "over 120": 5}, "percent_of_heat_by_branch": {"1": 22, "2": 25, "3": 25, "4": 6, "5": 4, "6": 3, "7 to 18": 16}, "modes_that_carry_the_most_heat": [{"branch": 3, "at": "q = (1/15, 0, 0)", "equivalent_wavevectors": 4, "frequency_cm-1": 14, "speed_km_per_s": 3.0, "lifetime_ps": 52, "percent_of_heat": 4.3}, {"branch": 2, "at": "q = (1/15, 0, 0)", "equivalent_wavevectors": 4, "frequency_cm-1": 9, "speed_km_per_s": 2.1, "lifetime_ps": 82, "percent_of_heat": 3.1}, {"branch": 1, "at": "q = (1/15, 0, 1/9)", "equivalent_wavevectors": 8, "frequency_cm-1": 10, "speed_km_per_s": 1.6, "lifetime_ps": 77, "percent_of_heat": 2.9}, {"branch": 3, "at": "q = (1/15, 0, 1/9)", "equivalent_wavevectors": 8, "frequency_cm-1": 17, "speed_km_per_s": 2.6, "lifetime_ps": 23, "percent_of_heat": 2.4}, {"branch": 2, "at": "q = (1/15, 1/15, 0)", "equivalent_wavevectors": 4, "frequency_cm-1": 13, "speed_km_per_s": 2.0, "lifetime_ps": 78, "percent_of_heat": 2.3}, {"branch": 3, "at": "q = (1/15, 1/15, 0)", "equivalent_wavevectors": 4, "frequency_cm-1": 20, "speed_km_per_s": 3.0, "lifetime_ps": 28, "percent_of_heat": 1.9}, {"branch": 3, "at": "q = (1/15, 1/15, 1/9)", "equivalent_wavevectors": 8, "frequency_cm-1": 22, "speed_km_per_s": 2.8, "lifetime_ps": 15, "percent_of_heat": 1.6}, {"branch": 2, "at": "q = (1/15, 0, 1/9)", "equivalent_wavevectors": 8, "frequency_cm-1": 10, "speed_km_per_s": 1.9, "lifetime_ps": 28, "percent_of_heat": 1.6}], "heat_capacity_weighted_anharmonic_linewidth_percent_of_frequency": 3.2, "cubic_forces_at_classical_thermal_displacements_percent_of_harmonic": 22, "four_phonon_percent_of_heat_carrying_phonons_scattering": 25, "tunnelling_percent_of_conductivity": 7}, "structure": {"cell": {"a": 4.939, "c": 7.839}, "sites": [["Cs", "1a", 0, 0, 0], ["K", "1b", 0.5, 0.5, 0.2454], ["Yb", "2c", 0.5, 0, 0.6197], ["P", "1a", 0, 0, 0.4453], ["P", "1b", 0.5, 0.5, 0.8003]], "relaxed_in": "r²SCAN+rVV10", "starting_structure": "a calculated one from the Open Quantum Materials Database"}, "ground_state": {"method": "r²SCAN+rVV10", "program": "dft", "energy_above_hull_meV_per_atom": 67, "magnetic_order": "none"}, "notes_on_the_results": {"notes": ["The conductivity would be 35% higher without four-phonon scattering, and 1% lower in the relaxation-time approximation.", "Our own correction for the longest sound waves, which phono3py's mesh samples poorly, gives 9% of the conductivity.", "The grains' walls are taken to scatter every phonon. The conductivity in grains includes 0.06 W/(m K) of tunnelling, which was calculated again with the walls' scattering added to the modes' widths. The values by axis within one grain include tunnelling.", "Tunnelling isn't calculated again for the mean values without four-phonon scattering and with one isotope of each element, but is held at 0.06 W/(m K).", "By the fitted force constants, the lowest optical mode at Γ is 44 cm⁻¹, moving the atoms mostly perpendicular to c, with 55% of its kinetic energy on Cs, 26% on Yb and 15% on K; and the lowest mode of the waves that double the cell, at Z, is 13 cm⁻¹, moving the atoms mostly perpendicular to c, with 65% of its kinetic energy on Yb, 22% on Cs and 12% on P. Under 40 cm⁻¹ the fit can be off by tens of cm⁻¹, and can hide a weak instability. A mode can be low because its atoms are heavy, so these shares needn't show which atom is held most loosely.", "A separate calculation of its harmonic spectrum, by frozen waves, found no imaginary mode at its own wavevectors.", "The remaining notes are on the crystal's structure and ground state.", "Spin–orbit coupling takes the ground state's density of states at the Fermi level from 0.00 to 0.79 per eV per atom."]}, "run_times": {"this_property": ["Drawing of randomly displaced supercells: 1 s on 4 vCPUs (AMD EPYC).", "r²SCAN+rVV10 single point, 160 runs: from 12 s (18 atoms, 30 k-points) to 1.7 min (30 atoms, 4×4×4 k-mesh) on 16 vCPUs, summing to 86 min.", "phono3py and FourPhonon, phonon Boltzmann transport with three-phonon scattering and randomly sampled four-phonon processes, after a fit of force constants to given forces (6 atoms, 2,025 three-phonon q-points): 4.3 min on 16 vCPUs (AMD EPYC).", "Together these used 24 vCPU-hours."]}}